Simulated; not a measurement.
{"formula": "BN", "space_group": "F-43m", "property": "point defect", "of": {"defect": "interstitial Li"}, "method": {"name": "r²SCAN supercell at one k-point, searched from several starting structures in PBEsol, corrected for its size, and set against HSE06's band edges, with the energies of the states that are stable or nearly so from a larger supercell of 280 atoms", "program": "VASP 6.6.1, with our DFT code for the band edges and the permittivity, and pydefect 0.10.1 for the correction", "known_error": "This sort of defect wasn't checked systematically, but donors' levels deeper than 0.1 eV were 0.4 eV from measured ones on average, and anion vacancies' 0.6 eV; formation energies were 0.5 eV off for Schottky and Frenkel pairs, nearly all in halides, and a like calculation of neutral oxygen vacancies was 0.8 eV off; those tests had no larger supercell."}, "notes": ["Charges from +1 to −1 were calculated, in a supercell of 128 atoms whose images lie 10.2 Å apart. There, at one mean-value k-point, away from Γ, VASP relaxed five defect structures with PBEsol, and then, with r²SCAN, the best at each charge that the defect held. A relaxation stops, often at its first step in the second functional, once it is predicted to gain under 4 meV more in the first or 8 meV in the second, and that gain is counted. One that runs out of steps may have up to 50 meV left. The size correction (after Kumagai and Oba) uses a static permittivity of 6.9.", "N₂ is taken as no richer than at 1000 K and 1 bar, and all else is at 0 K.", "The remaining notes are on the crystal's structure and ground state.", "The measured crystal that matches it was made under high pressure, and may be only metastable at normal pressure.", "A real form can lie above another if it is made at high pressure or temperature. DFT can also misrank two forms, as r²SCAN puts rutile above anatase, and hcp Co above bcc.", "The gap in r²SCAN is typically 20 to 30% too narrow, by our tests."], "caution": "Some of these results are doubtful; see the notes after them.", "values": {"host_band_gap_eV": 5.8, "stable_charges": [1, 0], "transition_levels": [{"charges": "+1/0", "above_valence_band_eV": 5.69, "below_conduction_band_eV": 0.11, "kind": "shallow donor"}], "formation_energy_with_fermi_level_at_valence_band_top_eV": {"+1": 2.04, "0": 7.72}, "formation_energy_with_fermi_level_in_mid_gap_eV": 4.94, "growth_for_these_energies": {"favours_the_defect": "most", "chemical_potentials_from_elements_at_0_K_eV": {"Li": -0.25}, "in_equilibrium_with": ["solid LiB₃ from the Materials Project", "solid Li₃BN₂ from the Materials Project"]}}, "structure": {"cell": {"a": 3.61}, "sites": [["B", "4a", 0, 0, 0], ["N", "4c", 0.25, 0.25, 0.25]], "relaxed_in": "r²SCAN", "starting_structure": "a measured one from the Crystallography Open Database"}, "ground_state": {"method": "r²SCAN", "program": "our DFT code", "energy_above_hull_meV_per_atom": 59, "magnetic_order": "none"}, "notes_on_the_results": {"notes": ["Aligned by the mean electrostatic potential, HSE06's valence-band top lies 0.70 eV below r²SCAN's, and its conduction-band bottom 0.12 eV above r²SCAN's, whose gap is 4.98 eV with the supercell's settings. Unless it is said below, a deep level stays put while those edges move, so its depth changes by that edge's shift.", "With r²SCAN, VASP also relaxed the states that are stable or nearly so in a larger supercell, of 280 atoms whose images lie 13.0 Å apart, and corrected them likewise. That changed their energies by −0.03 eV at +1. The results include those changes, while the structures and any other state's energy are the first cell's. Counting from the valence-band top, the first cell alone gave (+1/0) shallow, about 0.11 eV from the conduction-band bottom by a hydrogen-like model.", "The level (+1/0) is shallow: no deeper state of its electron was found by a search that began in PBEsol, and a hydrogen-like model with a calculated band mass of 0.38 free-electron masses binds it by roughly 0.11 eV.", "At a charge of +1, it has 4 N at 1.62 Å and 6 B at 1.90 Å.", "From its element at 0 K, whatever else that would form, it costs 0.25 eV less.", "Only the nearest neighbours are listed, so longer bonds may be left out. HSE06 often makes so wide a gap too narrow, by a few tenths of an eV or, in the widest, by over 2 eV, so levels may lie further from one edge or both than is given, and one just inside the true gap may be missed. The edges' error also passes into the formation energies of charged states, and of those with a shallow or localised carrier.", "The remaining notes are on the crystal's structure and ground state.", "The crystal lies 59 meV per atom above another structure of this formula, a measured one (COD 9008997) in space group P6_3/mmc, whose strongest bonds, judged by their lengths, form layers."]}, "run_times": {"this_property": ["Our DFT code, r²SCAN single point (2 atoms, 9×9×9 k-mesh): 5 s on 4 vCPUs (AMD EPYC).", "Our DFT code, HSE06 single point with band energies (2 atoms, 432 k-points, bands at 1 k-point): 8 s on 16 vCPUs (AMD EPYC).", "Our DFT code, r²SCAN single point with band energies (2 atoms, 11×11×11 k-mesh, bands at 4 k-points): 2 s on 4 vCPUs (Intel Xeon 6975P-C).", "Our DFT code, r²SCAN DFPT Γ-point phonons, permittivity and Born charges with their ground state (2 atoms, 9×9×9 k-mesh, 9×9×9 k-mesh for the density and further k-points of its own for the field's response): 5 s on 4 vCPUs (Intel Xeon 6975P-C).", "pydefect, finite-size charge corrections, 6 runs: 2 to 4 s each on 4 vCPUs (Intel Xeon), summing to 15 s.", "Its runs, timed or not, include those on the perfect crystal, and any on an element, but not those behind its hull of competing phases."]}}